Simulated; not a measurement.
{"formula": "Nb3Mo2Rh", "space_group": "P4/mmm", "property": "plasma frequency and Fermi velocity", "method": {"name": "r²SCAN", "program": "The DFT code and BoltzTraP2 26.3.1", "known_error": "In our tests on 28 metals, its plasma frequencies missed the measured ones by 13% in the median and were mostly too high, most of all in the magnets Fe and FeSn, at 1.7 and 2.6 times the measured."}, "notes": ["BoltzTraP2 interpolated the bands from 3318 irreducible k-points. The sums over the Fermi surface are at 300 K, without spin–orbit coupling. The plasma frequency is Drude's, unscreened. All electrons are taken to have one mean free path λ, which isn't calculated. Correlations that make electrons heavier are left out."], "caution": "The crystal's structure or ground state is in some doubt; see the notes after the results.", "values": {"plasma_frequency_eV": 4.31, "rms_fermi_velocity_1e5_m_per_s": 4.62, "resistivity_times_mean_free_path_1e-16_ohm_m2": 13.9, "lowest_plasma_frequency_eV": 3.76, "highest_plasma_frequency_eV": 4.56, "resistivity_times_mean_free_path_along_best_axis_1e-16_ohm_m2": 12.4, "resistivity_times_mean_free_path_along_worst_axis_1e-16_ohm_m2": 18.5}, "structure": {"cell": {"a": 3.221, "c": 9.529}, "sites": [["Nb", "1a", 0, 0, 0], ["Nb", "2g", 0, 0, 0.3303], ["Mo", "2h", 0.5, 0.5, 0.1713], ["Rh", "1d", 0.5, 0.5, 0.5]], "relaxed_in": "r²SCAN", "starting_structure": "a calculated one from the Alexandria database"}, "ground_state": {"method": "r²SCAN", "program": "dft", "energy_above_hull_meV_per_atom": 23, "magnetic_order": "none"}, "notes_on_the_results": {"notes": ["The plasma frequency is 4.56 eV in the ab plane and 3.76 along c, with a root mean square of 4.31. On their own k-mesh, these sums have 0.55 states per eV and atom at the Fermi level.", "The resistivity times λ is 12.4 × 10⁻¹⁶ Ω m² in the ab plane and 18.5 along c, with a harmonic mean of 13.9.", "The remaining notes are on the crystal's structure and ground state.", "Another structure of this formula, one built by analogy with a form of Nb₃Mo₂Ru, in space group Cmmm, lies 12 meV per atom below the crystal."]}, "run_times": {"this_property": ["r²SCAN single point with band energies, 6 runs (6 atoms, 432 k-points): from 9 s (bands at 84 k-points) to 18 s (bands at 320 k-points) on 4 vCPUs (AMD EPYC), summing to 89 s.", "r²SCAN single point with band energies, 4 runs (6 atoms, 432 k-points): from 9 s (bands at 480 k-points) to 15 s (bands at 1,659 k-points) on 16 vCPUs (AMD EPYC), summing to 47 s.", "BoltzTraP2, band interpolation and Boltzmann transport, 4 runs (6 atoms): from 7 s (6 bands, 198 irreducible k-points) to 16 s (6 bands, 1,265 irreducible k-points) on 4 vCPUs (AMD EPYC), summing to 39 s.", "BoltzTraP2, band interpolation and Boltzmann transport (6 atoms, 6 bands, 3,318 irreducible k-points): 50 s on 32 vCPUs (AMD EPYC).", "Together these used 48 vCPU-minutes."]}}